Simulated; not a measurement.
{"material": "amorphous Si₉₁Sr₉ oxynitride with 60% N", "nominal_atomic_percent": {"N": 35.7, "O": 23.8, "Si": 36.85, "Sr": 3.64}, "how_its_cells_were_made": "The learned potential PET-MAD-S 1.6 cooled 6 melts of about 101 atoms (starting temperature 3600 to 4300 K) at 80 to 96 K/ps, with its pressure corrected to DFT's, to 45% of their starting temperature, and then to 300 K in a few ps. VASP, in r²SCAN+rVV10 without spin, then relaxed each glass's atoms and volume at 0 K. Springs kept the hot anions from pairing. So fast a quench leaves more disorder than a real glass has, and the composition may really crystallise or unmix.", "cell": "Number 3 of 6. One cell's values scatter about the glass's.", "atoms_in_the_cell": {"N": 36, "O": 23, "Si": 37, "Sr": 3}, "structure": {"method": "A learned potential's quench, last relaxed in r²SCAN+rVV10 by our DFT code.", "cubic_cell_side_angstrom": 10.598, "positions_angstrom": {"N": [[9.51, 1.87, 0.13], [1.61, 0.84, 2.12], [7.63, 10.11, 0.98], [1.6, 2.05, 9.74], [1.89, 3.18, 1.72], [1.95, 1.93, 6.86], [10.25, 6.37, 6.98], [5.79, 3.27, 5.95], [9.58, 4.3, 1.95], [0.12, 7.91, 4.76], [10.04, 5.27, 4.17], [1.59, 5.88, 2.37], [9.2, 9.78, 6.32], [7.91, 3.19, 4.0], [2.21, 2.49, 4.46], [10.37, 9.68, 0.59], [3.9, 0.97, 8.44], [1.76, 10.29, 4.68], [9.07, 9.46, 3.23], [8.35, 10.18, 9.21], [8.29, 7.41, 4.99], [6.71, 2.9, 8.71], [1.94, 6.39, 8.31], [5.45, 2.79, 3.51], [10.0, 3.61, 8.38], [6.32, 8.4, 3.03], [1.37, 8.76, 2.55], [6.29, 5.59, 3.98], [6.99, 7.8, 9.99], [0.24, 8.85, 8.6], [3.85, 1.29, 0.56], [4.15, 0.85, 5.6], [4.49, 9.12, 7.23], [10.13, 1.13, 8.04], [1.63, 7.57, 0.2], [3.38, 3.83, 8.3]], "O": [[9.84, 7.18, 1.96], [10.36, 2.37, 3.45], [3.85, 7.51, 2.16], [7.96, 4.35, 0.01], [5.4, 9.95, 9.98], [2.1, 4.71, 6.1], [8.18, 2.42, 6.53], [2.22, 4.96, 10.5], [8.13, 5.55, 8.33], [10.38, 5.89, 9.71], [2.52, 9.84, 10.08], [3.87, 9.93, 3.03], [10.45, 3.17, 5.84], [3.05, 7.91, 4.41], [4.03, 6.23, 6.73], [4.08, 4.85, 1.72], [7.41, 2.46, 1.53], [5.31, 7.76, 5.03], [6.24, 0.78, 7.07], [1.87, 8.3, 6.58], [6.02, 5.45, 9.39], [6.34, 7.11, 7.27], [6.92, 0.51, 3.39]], "Si": [[10.55, 2.19, 9.36], [4.46, 8.47, 3.47], [9.83, 5.32, 8.29], [9.27, 8.93, 4.93], [10.4, 5.74, 2.5], [4.89, 7.67, 6.7], [2.75, 2.26, 8.35], [4.73, 0.13, 7.16], [6.7, 2.33, 7.18], [3.95, 0.13, 9.96], [2.94, 5.23, 7.52], [0.86, 7.57, 7.59], [1.06, 9.08, 10.12], [2.5, 4.69, 1.47], [4.92, 2.17, 4.98], [2.46, 1.03, 5.48], [1.4, 6.18, 9.88], [7.26, 4.34, 9.15], [10.25, 8.81, 2.11], [6.98, 9.47, 10.06], [2.18, 7.45, 1.82], [6.78, 7.19, 4.31], [9.65, 2.46, 7.1], [9.55, 10.06, 7.91], [6.82, 6.78, 8.75], [1.31, 2.26, 3.0], [2.22, 10.17, 2.99], [9.03, 0.11, 0.13], [8.74, 3.22, 0.89], [9.8, 6.55, 5.29], [1.66, 8.59, 5.02], [1.48, 3.22, 5.86], [9.46, 3.73, 3.62], [6.96, 2.08, 3.03], [7.45, 9.73, 2.63], [2.27, 1.75, 0.76], [6.5, 4.02, 4.47]], "Sr": [[6.03, 6.38, 1.28], [3.63, 5.45, 4.25], [4.89, 3.28, 10.43]]}}, "density": {"method": "The volume that VASP's r²SCAN+rVV10 gave after the learned potential's quench.", "known_error": "It was 4% from the measured density (root mean square) in 45 oxide glasses and dense films.", "g_per_cm3": 3.03}, "thermal_conductivity": {"method": "Calculated by the harmonic theory of Allen and Feldman, in r²SCAN+rVV10 without spin, by our plane-wave PAW DFT code. That relaxed the cell's atoms again at its volume, to 0.003 eV/Å, and found its force constants by perturbation theory, at 500 eV and Γ. They were interpolated to 4×4×4 wavevectors, with the long-ranged forces of the Born charges. A mode's diffusivity sums its couplings to the others by the heat flux, and we gave that sum's delta function a Gaussian's standard deviation of 1.7 meV, which is four spacings of the lower half of the modes. The modes have Bose–Einstein statistics, and the structure is frozen at every temperature. Anharmonicity, the long free paths of sound waves, any electrons' heat and a film's interfaces are left out.", "known_error": "It usually reads low, and it failed its check on films. For about 55 bulk oxide glasses at room temperature, it gave a median 0.8 of the measured value, and 0.65 to 1.1 for eight in ten. About a quarter of those were measured as diffusivities, which we multiplied by our own heat capacities. For 19 oxide and nitride films the median was 0.8 too, but that range was 0.5 to 1.6, and it predicted the changes between one laboratory's films no better than assuming none. In–Zn and In–Ga–Zn oxides read 0.45 to 0.75, and no oxide of Hf or Zr could be checked. Other temperatures are nearly unchecked, and the cold values can be much lower still, as Si₃N₄'s was at 100 K.", "at_300_k_w_per_m_k": 1.12, "along_x_y_and_z_at_300_k_w_per_m_k": [1.01, 1.23, 1.12], "by_temperature_w_per_m_k": {"100 K": 0.426, "150 K": 0.675, "200 K": 0.866, "250 K": 1.01, "300 K": 1.12, "400 K": 1.27, "500 K": 1.37, "600 K": 1.43}}, "dielectric_response": {"method": "Perturbation theory in r²SCAN+rVV10 by our DFT code, on a shifted 2×2×2 mesh, with the ions' part from the harmonic modes at Γ. One soft mode can dominate that part in a cell.", "known_error": "These weren't themselves checked against measurements. In 356 oxide cells both constants were a median 2% above those of a method in VASP, whose static constant erred by about 25% against measured oxides. That one was 1.6 to 1.8 times too high for five of nine films with much La or Zr, and only 0.4 to 0.6 of the four highest measured constants, those of Nb₂O₅, SrTa₂O₆, LaLuO₃ and a bismuth borate.", "electronic_dielectric_constant": 3.42, "static_dielectric_constant": 7.6, "mean_born_charges_e": {"N": -2.28, "O": -1.95, "Si": 3.23, "Sr": 2.52}}, "run_times": ["r²SCAN+rVV10 relaxation, perturbation theory with a field and Allen–Feldman sums in our DFT code (99 atoms): 315 s on 16 vCPUs (AMD EPYC)."]}